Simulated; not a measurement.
{"formula": "Ba(AsF6)F", "space_group": "P-1", "property": "electronic permittivity and Born charges", "method": {"name": "HSE06 perturbation theory, with the ions held, on the structure from r²SCAN", "program": "dft", "known_error": "In our tests of HSE06 on 19 crystals without moments, the electronic permittivity was typically 2% from the measured one, and at worst 35% too low."}, "notes": ["The indices and the reflectance, at normal incidence, hold well below the gap and above the vibrations, and the polarisability is by Clausius and Mossotti's relation. A single permittivity is a mean over directions, and the single index and the reflectance follow from the mean electronic permittivity. The principal indices are listed lowest first, and the birefringence is their spread.", "Tensors have x along a and y in the plane of a and b, and a Born tensor is that of the atom at its site's listed position, with a row for each direction of the field. An element's sites are numbered in the structure's order.", "The structure's stability wasn't tested in HSE06.", "The remaining notes are on the crystal's structure and ground state.", "The gap of a halide in r²SCAN is typically 25 to 35% too narrow, by our tests."], "values": {"electronic_permittivity": 2.14, "refractive_index": 1.46, "principal_refractive_indices": [1.449, 1.468, 1.477], "birefringence": 0.028, "reflectance_below_the_gap": 0.036, "electronic_polarisability_Å3_per_formula_unit": 8.33, "electronic_permittivity_tensor": [[2.17, 0, -0.01], [0, 2.11, 0.02], [-0.01, 0.02, 2.15]], "born_charges_e": [{"site": "Ba", "mean": 2.68, "tensor": [[2.95, 0.03, -0.02], [-0.02, 2.44, 0.11], [-0.08, 0.12, 2.65]]}, {"site": "As", "mean": 4.06, "tensor": [[4.01, -0.05, -0.11], [0.06, 4.07, 0], [0, -0.02, 4.11]]}, {"site": "F1", "mean": -0.92, "tensor": [[-1.04, -0.35, 0.12], [-0.35, -0.99, 0.04], [0.09, 0.02, -0.74]]}, {"site": "F2", "mean": -0.88, "tensor": [[-0.69, 0.05, -0.17], [0.05, -0.73, 0.24], [-0.18, 0.23, -1.22]]}, {"site": "F3", "mean": -0.92, "tensor": [[-0.82, 0.27, 0.16], [0.26, -1.05, -0.15], [0.15, -0.12, -0.87]]}, {"site": "F4", "mean": -1.3, "tensor": [[-1.72, 0.01, 0.02], [0, -0.88, -0.22], [0, -0.24, -1.3]]}, {"site": "F5", "mean": -0.89, "tensor": [[-1.02, -0.36, 0.09], [-0.38, -1.02, 0.09], [0.09, 0.12, -0.64]]}, {"site": "F6", "mean": -0.93, "tensor": [[-0.86, 0.06, -0.21], [0.04, -0.66, 0.1], [-0.23, 0.11, -1.26]]}, {"site": "F7", "mean": -0.9, "tensor": [[-0.82, 0.34, 0.13], [0.34, -1.17, -0.2], [0.14, -0.22, -0.72]]}]}, "structure": {"cell": {"a": 4.75, "b": 7.469, "c": 7.633, "alpha": 106.83, "beta": 102.17, "gamma": 90.23}, "sites": [["Ba", "2i", 0.1691, 0.3368, 0.2783], ["As", "2i", 0.3543, 0.1872, 0.7902], ["F", "2i", 0.0882, 0.0642, 0.846], ["F", "2i", 0.1305, 0.1816, 0.5783], ["F", "2i", 0.212, 0.3956, 0.9007], ["F", "2i", 0.2851, 0.5809, 0.5994], ["F", "2i", 0.3776, 0.6884, 0.2565], ["F", "2i", 0.4258, 0.7995, 0.9905], ["F", "2i", 0.4899, 0.977, 0.6895]], "relaxed_in": "r²SCAN", "starting_structure": "a guess, made by putting other elements into another crystal's structure, and relaxing or resizing it with learned potentials"}, "ground_state": {"method": "r²SCAN", "program": "dft", "energy_above_hull_meV_per_atom": 0, "magnetic_order": "none"}, "run_times": {"this_property": ["HSE06 single point (18 atoms, 12 k-points): 11 s on 16 vCPUs (AMD EPYC).", "HSE06 DFPT permittivity and Born charges with their ground state (18 atoms, 12 k-points, further k-points of its own for the field's response): 65 s on 16 vCPUs (AMD EPYC).", "Together these used 20 vCPU-minutes."]}}